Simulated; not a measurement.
{"formula": "CaIrIn2Ga2", "space_group": "Pmma", "property": "electric field gradients and quadrupole couplings", "method": {"name": "r²SCAN", "program": "dft", "known_error": "These runs use's own PAW data, which differ from the ground state's."}, "notes": ["The gradients are for atoms at rest. Vzz is the tensor's principal value of largest size. A coupling is the size of eQVzz/h, for the isotope's tabulated quadrupole moment Q (Stone, IAEA, INDC(NDS)-0833, 2021). A site's number counts its element's sites in the structure's order.", "Spin–orbit coupling is left out, which can move the gradients at and beside Ir and In. In our tests it moved some heavy elements' by next to nothing, and Bi's in Bi₂Se₃ by over half."], "caution": "Some of these results are doubtful; see the notes after them.", "values": {"sites": {"Ca": {"Vzz_1e21_V_per_m2": 1.98, "asymmetry": 0.89, "isotope": "43Ca", "quadrupole_coupling_size_MHz": 1.95, "highest_NQR_line_MHz": 0.383}, "Ir": {"Vzz_1e21_V_per_m2": 3.08, "asymmetry": 0.17, "Vzz_axis": "along b", "isotope": "191Ir", "quadrupole_coupling_size_MHz": 60.7, "highest_NQR_line_MHz": 30.5}, "In": {"Vzz_1e21_V_per_m2": 7.86, "asymmetry": 0.02, "isotope": "115In", "quadrupole_coupling_size_MHz": 147, "highest_NQR_line_MHz": 24.5}, "Ga1": {"Vzz_1e21_V_per_m2": -20.4, "asymmetry": 0.09, "isotope": "69Ga", "quadrupole_coupling_size_MHz": 84.4, "highest_NQR_line_MHz": 42.3}, "Ga2": {"Vzz_1e21_V_per_m2": 5.66, "asymmetry": 0.28, "isotope": "69Ga", "quadrupole_coupling_size_MHz": 23.4, "highest_NQR_line_MHz": 11.9}}}, "structure": {"cell": {"a": 8.328, "b": 4.146, "c": 7.167}, "sites": [["Ca", "2e", 0.25, 0, 0.3876], ["Ir", "2e", 0.25, 0, 0.8351], ["In", "4j", 0.0568, 0.5, 0.6963], ["Ga", "2a", 0, 0, 0], ["Ga", "2f", 0.25, 0.5, 0.0653]], "relaxed_in": "r²SCAN", "starting_structure": "a calculated one from the Open Quantum Materials Database"}, "ground_state": {"method": "r²SCAN", "program": "dft", "energy_above_hull_meV_per_atom": 3, "magnetic_order": "none"}, "notes_on_the_results": {"notes": ["At Ir, a coarser mesh of k-points changes the gradient by 10%.", "By Löwdin's projections in the DFT code, Ir's d orbitals hold 8.15 electrons, and dxy + dx²−y² − (dxz + dyz)/2 − dz² is −0.05, with z along the axis of Vzz. These counts move charge from anions to cations, so they compare only between sites with like neighbours, and to about 0.03 electron. A positive imbalance makes Vzz more positive, but uneven p orbitals, which aren't counted, often outweigh it.", "The gradient at Ir is less sure than the known error says.", "At Ca, In, Ga1 and Ga2, a coarser mesh of k-points may change the gradient by up to a quarter, or by 0.04 × 10²¹ V/m² where it is small.", "Where the asymmetry is near 1, Vzz's sign and axis say little."]}, "run_times": {"this_property": ["r²SCAN single point with electric field gradients (12 atoms, 756 k-points): 56 s on 4 vCPUs (Intel Xeon).", "r²SCAN single point with electric field gradients on a coarser k-mesh as a check (12 atoms, 360 k-points): 57 s on 4 vCPUs (Intel Xeon).", "r²SCAN single point (12 atoms, 360 k-points): 20 s on 16 vCPUs (AMD EPYC).", "Together these used 13 vCPU-minutes."]}}